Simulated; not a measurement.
{"step": "(CH3)3CNH2* → CH3C(CH2)(CH3)NH2* + H*", "face": "Ni(111)", "about": "Part of a network of reactions for the thermal atomic layer deposition of Ni on itself. The slab was cut from the crystal at rev-vdW-DF2's lattice (a = 3.497 Å), and is 6.1 Å thick, with its lowest 50% of atoms held. It's a magnet in rev-vdW-DF2, with up to 0.7 μB on an atom, and the learned potentials that proposed its structures take no spin. In rev-vdW-DF2's tests of this slab with Cl, CO and an adatom, a finer k-mesh than the energies' moved an energy of adsorption by up to 0.01 eV (0.8%), a wider cell (where the site was the same) by 0.007 eV (0.4%), and more held layers by 0.01 eV (0.6%), where the percentages are of those energies' mean size. r²SCAN+rVV10 makes the clean slab a stronger magnet than rev-vdW-DF2 does (0.81 μB an atom against 0.65), and can stand apart on it: counted from CH₄ and H₂, it puts a C atom 0.48 eV higher, against at most 0.13 on the pure metals without spin.", "method": "Plane-wave PAW DFT in our DFT code. rev-vdW-DF2 made the structures and vibrations, from starts that learned potentials proposed, and r²SCAN+rVV10, optB88-vdW and RPBE are single points on those structures. optB88-vdW is close kin to rev-vdW-DF2, so their agreement shows little, and RPBE has no dispersion, so it binds large fragments too weakly. A star marks what is adsorbed. Each fragment is alone in its cell on a clean face, where a film that grows is crowded and rough. Energies are electronic, with no zero-point energy unless they say so. The slab is Ni64, with its lowest 32 atoms held, in a cell of 0.85 nm² by 25 Å, with a dipole correction. Its k-mesh is 2×2 shifted for structures and 3×3 shifted for energies, which are extrapolated from a Gaussian smearing of 0.2 eV. Each energy had a search for lower electronic states. rev-vdW-DF2's also tested for a magnet, and the other methods have spin only where it found one. Wavenumbers are with the slab held still, so by the reduced mass the stretch of a bond to one of its atoms is too low, by up to about half where that atom is much the lighter. Reactants and products are each at their lowest found, and apart, from runs that aren't among those timed here. Free molecules and solids were relaxed in rev-vdW-DF2 too, in cells and meshes of their own, and each method has one cutoff for them and the slab. Atoms count as bonded within 1.22 times the sum of their covalent radii plus 0.1 Å, and hollows of different stacking aren't told apart.", "search": "The learned potential PET-MAD began 18 scans and 40 guesses with the bonds half made, and refined the lowest, which it also tried at 24 other places. Another learned potential climbed from 32 copies of the lowest tops. DFT tried 1 of the lowest paths, and a lower one may exist. Moves between sites and conformers are taken to be faster than the step. One calculator jumped between all these structures, which is the likely cause of any warning on its trajectory's energy.", "known_errors": ["Against 15 barriers of small molecules on Ru, Rh, Ir and NiAl, derived from measurements (three are those of functionals that match molecular beams, one of them RPBE), the mean absolute error was 0.41 eV (46% of the mean size) in rev-vdW-DF2, 0.50 (55%) in r²SCAN+rVV10, 0.35 (39%) in optB88-vdW and 0.16 (18%) in RPBE. On average rev-vdW-DF2 put the 7 from the gas 0.56 eV (77%) too low, the 5 splittings on the surface 0.29 eV (31%) too low and the 3 recombinations 0.28 eV (22%) too high. In rev-vdW-DF2, 29 differences between them of over 0.2 eV (0.87 on average) were 58% off, and 86% had the right sign. So rev-vdW-DF2 missed our pass mark (0.2 eV and 25%, with differences under 50% off and 85% right in sign). RPBE met it. Trends between faces are barely tested. No measured case had a halogen, a precursor or a large ligand, or was on Mo or a silicide.", "A random 162 steps were searched again on PET-MAD alone, about three times as hard and from another seed. In rev-vdW-DF2 its top was over 0.1 eV lower (about 14% of a typical barrier) in 24, and that much higher in 11. Only 10 of the lower ones were converged saddles that lead to the products, and those were at most 0.5 eV lower.", "As a test of the program alone, VASP made r²SCAN+rVV10 single points on the same structures for 1099 steps of smaller fragments without spin. Its barriers differed from our DFT code's by a mean 0.004 eV (0.6% of their mean size), and by at most 0.03."], "outcome": "The top is a saddle that was converged on DFT's forces, with a negative curvature along its mode. DFT relaxations from its two sides gave the structures before and after it. Those could stop at 0.05 eV/Å, so either may be a shelf and no true minimum.", "top_above_the_reactants_eV": {"rev-vdW-DF2": 0.78, "r²SCAN+rVV10": 0.8, "optB88-vdW": 0.89, "RPBE": 1.09, "range": "0.31 eV, 35% of their mean size (0.11 eV without RPBE)"}, "top_above_the_free_molecule_eV": {"rev-vdW-DF2": -0.46, "r²SCAN+rVV10": -0.57, "optB88-vdW": -0.44, "RPBE": 0.89, "range": "1.46 eV, 247% of their mean size (0.13 eV without RPBE)", "signs": "differ, but only by RPBE's"}, "reaction_energy_eV": {"rev-vdW-DF2": 0.15, "r²SCAN+rVV10": 0.03, "optB88-vdW": 0.28, "RPBE": 0.58, "range": "0.55 eV, 212% of their mean size (0.25 eV without RPBE)", "signs": "too near zero to tell"}, "rates": {"about": "By transition-state theory, at kT/h over the highest in free energy of the top and the two sides, with no tunnelling, diffusion or count of equivalent paths. Where two fragments meet, a constant is per site, and is to be multiplied by both coverages. The adsorbate's atoms vibrate harmonically on a rigid slab, with imaginary modes and those under 50 cm⁻¹ raised to that, which understates the entropy of what is loosely bound.", "°C": [200, 300, 400], "forward": {"rev-vdW-DF2_zero_point_change_to_the_top_eV": -0.17, "rev-vdW-DF2_prefactor_over_the_top_at_300_°C_per_s": "1.3e+12", "log10_rate_constant_per_s": {"rev-vdW-DF2": [5.6, 6.7, 7.6], "r²SCAN+rVV10": [5.4, 6.6, 7.5], "optB88-vdW": [4.5, 5.8, 6.8], "RPBE": [2.3, 4.0, 5.3], "range": [3.3, 2.7, 2.3], "range_without_RPBE": [1.1, 0.9, 0.8]}}, "backward": {"rev-vdW-DF2_zero_point_change_to_the_top_eV": -0.01, "rev-vdW-DF2_prefactor_over_the_top_at_300_°C_per_s": "1.4e+13", "log10_rate_constant_per_s": {"rev-vdW-DF2": [6.5, 7.8, 8.6], "r²SCAN+rVV10": [5.1, 6.6, 7.6], "optB88-vdW": [6.8, 8.0, 8.8], "RPBE": [7.8, 8.8, 9.5], "range": [2.7, 2.2, 1.9], "range_without_RPBE": [1.7, 1.4, 1.2]}}, "from_the_gas": {"about": "Of an ideal gas that is trapped at every collision, and then either leaves or takes this step, on 15 sites a nm².", "collisions_per_site_and_s_at_10_Pa": [9400.0, 8600.0, 7900.0], "log10_chance_per_collision": {"rev-vdW-DF2": [-0.1, -0.4, -0.9], "r²SCAN+rVV10": [0.0, -0.1, -0.3], "optB88-vdW": [-0.1, -0.5, -1.0], "RPBE": [-13.6, -12.0, -10.9], "range": [13.6, 11.9, 10.6], "range_without_RPBE": [0.1, 0.4, 0.7]}}}, "in_rev-vdW-DF2": {"apart": {"(CH3)3CNH2*": "N to 1 Ni", "CH3C(CH2)(CH3)NH2*": "C to 2 Ni; H to 1 Ni; N to 1 Ni", "H*": "H to 3 Ni"}, "along_the_path": {"before": {"eV_against_the_top_on_the_structures_mesh": -0.78, "parting_C1–H4_Å": 1.11, "bonded": "N to 1 Ni"}, "top": {"eV_against_the_top_on_the_structures_mesh": 0.0, "parting_C1–H4_Å": 1.57, "bonded": "C to 1 Ni; H to 1 Ni; N to 1 Ni"}, "after": {"eV_against_the_top_on_the_structures_mesh": -0.51, "parting_C1–H4_Å": 2.81, "bonded": "C to 2 Ni; H to 1 Ni; H to 3 Ni; N to 1 Ni"}}, "at_the_top": {"bonds_to_the_slab_Å": {"C1–Ni(s)": [2.09], "H4–Ni(s)": [1.56], "N14–Ni(s)": [2.02]}, "own_bonds_Å": {"C1–C5": 1.53, "C5–C6": 1.53, "C5–C10": 1.54, "C5–N14": 1.5}, "bader_charge_e": -0.05, "bader_charges_e": {"C1": -0.16, "C5": 0.32, "C6": 0.0, "C10": 0.02, "N14": -0.96}, "work_function_eV": {"clean": 5.33, "with_it": 3.79}, "d_band_centre_of_the_bonded_atoms_when_clean_eV": -1.46, "moment_of_the_cell_μB": {"clean": 41.45, "with_it": 40.67}, "largest_move_of_a_slab_atom_Å": 0.16, "wavenumbers_cm-1": "920i 72 92 98 138 200 214 238 286 353 366 411 446 503 562 568 726 751 888 898 924 970 998 1045 1071 1093 1160 1212 1297 1348 1364 1381 1410 1425 1442 1449 1562 1607 2859 2899 2932 2962 2995 2998 3011 3016 3281 3358", "structure_Å": "C1 0.00 0.00 2.25; H2 0.01 -0.97 2.76; H3 -1.05 0.35 2.22; H4 0.96 -0.58 1.14; C5 0.90 1.00 2.98; C6 2.31 0.46 3.21; H7 2.83 0.26 2.25; H8 2.92 1.18 3.77; H9 2.27 -0.48 3.77; C10 0.25 1.34 4.33; H11 0.86 2.08 4.88; H12 -0.76 1.76 4.18; H13 0.16 0.44 4.96; N14 1.00 2.26 2.16; H15 1.76 2.85 2.52; H16 0.14 2.81 2.29; Ni(s) -0.10 0.01 0.16; Ni(s) 1.16 2.20 0.15"}}, "notes": ["No barrier was sought between the gas and its adsorbed state."], "run_times": ["a search for a fragment's poses with the learned potential PET-MAD (80 atoms): 603 s on 16 vCPUs (Intel Xeon).", "a search for a step's saddles with the learned potential PET-MAD (80 atoms): 579 s on 16 vCPUs (AMD EPYC).", "rev-vdW-DF2 search for a saddle and its ends in our DFT code, with the learned potential PET-MAD choosing the steps (80 atoms): 900 s on 16 vCPUs (AMD EPYC).", "rev-vdW-DF2 relaxation of a slab in our DFT code (64 atoms): 78 s on 16 vCPUs (AMD EPYC).", "rev-vdW-DF2 single point on a slab in our DFT code, with a search for lower electronic states, 3 runs (64 to 80 atoms): 123 to 311 s each on 16 vCPUs (AMD EPYC).", "r²SCAN+rVV10 single point on a slab in our DFT code, with a search for lower electronic states, 2 runs (64 to 80 atoms): 394 to 859 s each on 16 vCPUs (AMD EPYC).", "optB88-vdW single point on a slab in our DFT code, with a search for lower electronic states, 2 runs (64 to 80 atoms): 391 to 463 s each on 16 vCPUs (Intel Xeon).", "RPBE single point on a slab in our DFT code, with a search for lower electronic states, 2 runs (64 to 80 atoms): 167 to 187 s each on 16 vCPUs (AMD EPYC, Intel Xeon).", "searches for saddles and their ends with a learned potential, and not DFT (80 atoms): 17 s on one shared H100.", "rev-vdW-DF2 force constants of an adsorbate by finite differences in our DFT code, 3 runs (80 atoms): 943 to 2,444 s each on 16 vCPUs (Intel Xeon)."]}